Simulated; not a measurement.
{"formula": "RhTe", "space_group": "P6_3/mmc", "property": "plasma frequency and Fermi velocity", "method": {"name": "r²SCAN", "program": "The DFT code and BoltzTraP2 26.3.1", "known_error": "In our tests on 28 metals, its plasma frequencies missed the measured ones by 13% in the median and were mostly too high, most of all in the magnets Fe and FeSn, at 1.7 and 2.6 times the measured."}, "notes": ["BoltzTraP2 interpolated the bands from 210 irreducible k-points. The sums over the Fermi surface are at 300 K, without spin–orbit coupling. The plasma frequency is Drude's, unscreened. All electrons are taken to have one mean free path λ, which isn't calculated. Correlations that make electrons heavier are left out.", "The remaining notes are on the crystal's structure and ground state.", "A real form can lie above another if it is made at high pressure or temperature. DFT can also misrank two forms, as r²SCAN puts rutile above anatase, and hcp Co above bcc."], "values": {"plasma_frequency_eV": 5.62, "rms_fermi_velocity_1e5_m_per_s": 6.59, "resistivity_times_mean_free_path_1e-16_ohm_m2": 11.0, "lowest_plasma_frequency_eV": 5.17, "highest_plasma_frequency_eV": 6.43, "resistivity_times_mean_free_path_along_best_axis_1e-16_ohm_m2": 8.85, "resistivity_times_mean_free_path_along_worst_axis_1e-16_ohm_m2": 12.5}, "structure": {"cell": {"a": 4.021, "c": 5.708}, "sites": [["Rh", "2a", 0, 0, 0], ["Te", "2c", "1/3", "2/3", 0.25]], "relaxed_in": "r²SCAN", "starting_structure": "a measured one from the Crystallography Open Database"}, "ground_state": {"method": "r²SCAN", "program": "dft", "energy_above_hull_meV_per_atom": 54, "magnetic_order": "none"}, "notes_on_the_results": {"notes": ["The plasma frequency is 5.17 eV in the ab plane and 6.43 along c, with a root mean square of 5.62.", "The resistivity times λ is 12.5 × 10⁻¹⁶ Ω m² in the ab plane and 8.85 along c, with a harmonic mean of 11.0.", "The remaining notes are on the crystal's structure and ground state.", "The crystal lies 54 meV per atom above another structure of this formula, one built by analogy with a form of Rh₂SnTe, in space group P2_1/c."]}, "run_times": {"this_property": ["r²SCAN single point with band energies, 3 runs (4 atoms, 700 k-points): from 4 s (bands at 95 k-points) to 13 s (bands at 320 k-points) on 4 vCPUs (AMD EPYC), summing to 23 s.", "BoltzTraP2, band interpolation and Boltzmann transport, 2 runs (4 atoms, 5 bands): 8 s (95 irreducible k-points) and 9 s (210 irreducible k-points) on 4 vCPUs (Intel Xeon).", "Together these used 2.7 vCPU-minutes."]}}